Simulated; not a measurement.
{"material": "KNbO₃/Ba₀.₅Ca₀.₅ZrO₃ on Ba₀.₅Ca₀.₅ZrO₃(001)", "family": "junctions of perovskite oxides", "design": {"substrate": "Ba0.5Ca0.5ZrO3", "face": "001", "first": "KNbO3", "second": "Ba0.5Ca0.5ZrO3"}, "junction": "KNbO₃/Ba₀.₅Ca₀.₅ZrO₃ on Ba₀.₅Ca₀.₅ZrO₃(001)", "structure": "perovskite", "substrate": "Ba₀.₅Ca₀.₅ZrO₃", "face": "(001)", "method": {"program": "dft", "version": "0.2.0 for most permittivities and relaxations of superlattices", "settings": "PAW at 520 eV. Each layer is relaxed in r²SCAN as a strained bulk crystal. Its band edges are those of a dielectric-dependent hybrid, which is PBE0 with its share of exact exchange set once to the inverse of the layer's electronic permittivity in r²SCAN. r²SCAN adds the shifts from a finer k-mesh and from spin–orbit coupling. The potentials at the atoms of an r²SCAN superlattice line up the two layers, whose middles are held while the interfaces relax, and the barriers are the mean of its two interfaces'."}, "check_against_measurements": {"summary": "The barrier for holes was compared with five measured junctions (Schafranek et al., 2011; Treske et al., 2015; Baniecki et al., 2017; Kim et al., 2019; Hoffmann et al., 2026), which are too few for a verdict. Two of the five are photoemission values that their authors think 0.3 and 0.4 eV too small, and two more junctions were left out since laboratories disagree. Its mean error was 0.58 eV in a value, more than the measured values' mean size of 0.34 eV, and 0.43 eV in a change between two junctions, which beats predicting no change (0.73 eV) only through one of the five. Two barriers calculated as 1.1 eV were measured as 0.16 and 0.30 eV, and one calculated as −0.54 eV as 0.15 eV. HSE06, which hadn't been chosen beforehand, did better on the same five, with 0.37 eV in a value and 0.16 eV in a change. The barrier for electrons did worse than predicting no change, with a mean error of 1.2 eV on six junctions, whose values were derived from valence offsets and gaps, or from tunnelling fits that their authors call underestimates (Kim et al., 2017 and 2019; Cho et al., 2021). Alloys and the gaps are unchecked.", "properties": {"barrier for holes": {"bar": "missed, with too few cases, an error in a change of 0.43 eV, against a bar of 0.35 and 0.73 for predicting no change, and an error in a value of 0.58 eV, against a bar of 0.17", "least_change_taken_as_resolved": "0.75 eV"}}, "failed": {"barrier for electrons": "an error in a change of 0.83 eV, against a bar of 0.13 and 0.27 for predicting no change"}}, "warnings": "An alloy is one small ordered cell, the interfaces are undoped, and the atoms don't vibrate. Whether a layer could be grown, or would relax its strain, separate or take another structure, is untested. Each bulk layer keeps a centre of inversion, so a ferroelectric is calculated unpolarised. The superlattice's free planes can polarise. In five junctions with a titanate, barring their moves in the plane changed the r²SCAN line-up by up to 0.05 eV. Relaxed in the DFT code's r²SCAN, eleven alloys' lattice constants lay from 0.1% below to 0.8% above the interpolated ones, so an alloy's strains can be out by that much. Two B cations in equal amounts are in rock-salt order, whose gap may be far from a random alloy's. The layers share an AO plane at one interface and a BO₂ plane at the other, and the barriers are the mean of the two. Those planes leave no charge even where the cations' valences differ, so any electron gas is left out.", "definitions": "The barrier for electrons is the second layer's conduction edge less the first's, and that for holes is the first's valence edge less the second's. Of the four methods, the last is the result, and the only one that the check against measurements speaks of. The substrate only sets the lattice in the plane. Strain is positive under tension, against a lattice that in an alloy is interpolated linearly between calculated ones.", "barriers_from_the_first_layer_into_the_second_eV": {"r²SCAN": {"electrons": 1.875, "holes": 0.363}, "HSE06": {"electrons": 1.972, "holes": 0.4}, "dielectric-dependent hybrid": {"electrons": 2.108, "holes": 0.741}, "that hybrid with spin–orbit coupling": {"electrons": 2.138, "holes": 0.741}}, "calculated_alignment": "straddling (type I)", "layers": [{"material": "KNbO₃", "is_an_ordered_model_of_an_alloy": false, "strains_along_the_cell_vectors_in_the_plane_percent": [2.78, 2.78], "principal_strains_in_the_plane_percent": [2.78, 2.78], "strain_along_the_growth_percent": -0.97, "mean_bonds_A": {"Nb–O": 2.029}, "mean_B_O_B_angles_degrees": {"in the plane": 180.0, "across the plane": 180.0}, "electronic_permittivity_r2scan": 5.9, "share_of_exact_exchange": 0.169, "orbitals_of_the_edges_r2scan": {"valence": {"O 2p": 1.0}, "conduction": {"Nb 4d": 1.0}}, "gap_eV": {"r²SCAN": 1.773, "HSE06": 2.633, "dielectric-dependent hybrid": 2.709, "that hybrid with spin–orbit coupling": 2.675}, "structure_before_relaxing_A": {"symbols": ["O", "O", "O", "O", "O", "O", "O", "O", "O", "O", "O", "O", "Nb", "Nb", "Nb", "Nb", "K", "K", "K", "K"], "cell": [[5.809, 0.0, 0.0], [0.0, 5.809, 0.0], [0.0, 0.0, 7.86169]], "positions": [[1.307025, 1.597475, -0.19657], [4.211525, 1.307025, 0.19657], [1.597475, 4.501975, -0.19657], [4.501975, 4.211525, 0.19657], [0.290409, 0.0, 1.965423], [2.614091, 2.9045, 1.965423], [1.307025, 1.597475, 4.127415], [4.211525, 1.307025, 3.734275], [1.597475, 4.501975, 4.127415], [4.501975, 4.211525, 3.734275], [-0.290409, 0.0, 5.896268], [3.194909, 2.9045, 5.896268], [0.0, 0.0, 0.0], [2.9045, 2.9045, 0.0], [0.0, 0.0, 3.930845], [2.9045, 2.9045, 3.930845], [2.9045, 0.0, 1.965423], [0.0, 2.9045, 1.965423], [2.9045, 0.0, 5.896268], [0.0, 2.9045, 5.896268]]}, "structure_after_relaxing_A": {"symbols": ["O", "O", "O", "O", "O", "O", "O", "O", "O", "O", "O", "O", "Nb", "Nb", "Nb", "Nb", "K", "K", "K", "K"], "cell": [[5.809, 0.0, 0.0], [0.0, 5.809, 0.0], [0.0, 0.0, 7.914133]], "positions": [[1.45239, 1.45211, 7.914318], [4.35689, 1.45239, -0.000185], [1.45211, 4.35661, 7.914318], [4.35661, 4.35689, -0.000185], [1.8e-05, 0.000119, 1.978533], [2.904482, 2.904619, 1.978533], [1.45239, 1.45211, 3.956881], [4.35689, 1.45239, 3.957252], [1.45211, 4.35661, 3.956881], [4.35661, 4.35689, 3.957252], [5.808982, -0.000119, 5.9356], [2.904518, 2.904381, 5.9356], [0.0, -0.0, 0.0], [2.9045, 2.9045, 0.0], [0.0, -0.0, 3.957067], [2.9045, 2.9045, 3.957067], [2.904728, 0.000306, 1.978533], [-0.000228, 2.904806, 1.978533], [2.904272, -0.000306, 5.9356], [0.000228, 2.904194, 5.9356]]}}, {"material": "Ba₀.₅Ca₀.₅ZrO₃", "is_an_ordered_model_of_an_alloy": true, "strains_along_the_cell_vectors_in_the_plane_percent": [0.0, 0.0], "principal_strains_in_the_plane_percent": [0.0, 0.0], "strain_along_the_growth_percent": 0.82, "mean_bonds_A": {"Zr–O": 2.107}, "mean_B_O_B_angles_degrees": {"in the plane": 156.4, "across the plane": 155.7}, "electronic_permittivity_r2scan": 4.39, "share_of_exact_exchange": 0.228, "orbitals_of_the_edges_r2scan": {"valence": {"O 2p": 0.991}, "conduction": {"O 2p": 0.032, "Zr 4d": 0.967}}, "gap_eV": {"r²SCAN": 4.011, "HSE06": 5.005, "dielectric-dependent hybrid": 5.558, "that hybrid with spin–orbit coupling": 5.555}, "structure_before_relaxing_A": {"symbols": ["O", "O", "O", "O", "O", "O", "O", "O", "O", "O", "O", "O", "Zr", "Zr", "Zr", "Zr", "Ba", "Ca", "Ba", "Ca"], "cell": [[5.809, 0.0, 0.0], [0.0, 5.809, 0.0], [0.0, 0.0, 8.215]], "positions": [[1.307025, 1.597475, -0.205379], [4.211525, 1.307025, 0.205379], [1.597475, 4.501975, -0.205379], [4.501975, 4.211525, 0.205379], [0.290444, 0.0, 2.05375], [2.614056, 2.9045, 2.05375], [1.307025, 1.597475, 4.312879], [4.211525, 1.307025, 3.902121], [1.597475, 4.501975, 4.312879], [4.501975, 4.211525, 3.902121], [-0.290444, 0.0, 6.16125], [3.194944, 2.9045, 6.16125], [0.0, 0.0, 0.0], [2.9045, 2.9045, 0.0], [0.0, 0.0, 4.1075], [2.9045, 2.9045, 4.1075], [2.9045, 0.0, 2.05375], [0.0, 2.9045, 2.05375], [2.9045, 0.0, 6.16125], [0.0, 2.9045, 6.16125]]}, "structure_after_relaxing_A": {"symbols": ["O", "O", "O", "O", "O", "O", "O", "O", "O", "O", "O", "O", "Zr", "Zr", "Zr", "Zr", "Ba", "Ca", "Ba", "Ca"], "cell": [[5.809, 0.0, 0.0], [0.0, 5.809, 0.0], [0.0, 0.0, 8.282108]], "positions": [[1.191501, 1.713078, 7.866074], [4.140334, 1.235813, 0.001243], [1.668666, 4.573187, 8.280864], [4.617499, 4.095922, 0.416034], [0.196374, 0.399529, 2.070527], [2.503555, 2.709875, 2.070527], [1.191501, 1.713078, 4.557087], [4.140334, 1.235813, 4.139811], [1.668666, 4.573187, 4.142297], [4.617499, 4.095922, 3.72502], [5.612626, -0.399529, 6.211581], [3.305445, 3.099125, 6.211581], [-0.0, -0.0, 0.0], [2.9045, 2.9045, 0.0], [-0.0, -0.0, 4.141054], [2.9045, 2.9045, 4.141054], [2.968113, -0.064253, 2.070527], [0.088815, 2.814548, 2.070527], [2.840887, 0.064253, 6.211581], [-0.088815, 2.994452, 6.211581]]}}], "superlattice": {"thicknesses_A": {"Ba₀.₅Ca₀.₅ZrO₃": 22.8, "KNbO₃": 25.7}, "atoms_held": [1, 3, 6, 8, 11, 14, 17, 20, 23, 26, 29, 31, 34, 36, 39, 42, 45, 48, 51, 53, 56, 59, 63, 66, 70, 73, 76, 79, 82, 85, 89, 92, 95, 98, 102, 105, 108, 111, 115, 118], "structure_before_relaxing_A": {"symbols": ["O", "O", "O", "O", "O", "O", "O", "O", "O", "O", "O", "O", "O", "O", "O", "O", "O", "O", "O", "O", "O", "O", "O", "O", "O", "O", "O", "O", "O", "O", "O", "O", "O", "Zr", "Zr", "Zr", "Zr", "Zr", "Zr", "Zr", "Zr", "Zr", "Zr", "Zr", "Ba", "Ba", "Ba", "Ca", "Ca", "Ca", "Ba", "Ba", "Ca", "Ca", "Ca", "O", "O", "O", "O", "O", "O", "O", "O", "O", "O", "O", "O", "O", "O", "O", "O", "O", "O", "O", "O", "O", "O", "O", "O", "O", "O", "O", "O", "O", "O", "O", "O", "O", "O", "O", "O", "O", "O", "O", "Nb", "Nb", "Nb", "Nb", "Nb", "Nb", "Nb", "Nb", "Nb", "Nb", "Nb", "Nb", "Nb", "K", "K", "K", "K", "K", "K", "K", "K", "K", "K", "K", "K", "K"], "cell": [[5.809, 0.0, 0.0], [0.0, 5.809, 0.0], [0.0, 0.0, 48.496729]], "positions": [[1.191501, 1.713078, 48.080695], [1.191501, 1.713078, 7.866074], [1.191501, 1.713078, 16.148182], [4.140334, 1.235813, 8.283351], [4.140334, 1.235813, 16.565459], [1.668666, 4.573187, 48.495485], [1.668666, 4.573187, 8.280864], [1.668666, 4.573187, 16.562972], [4.617499, 4.095922, 8.698142], [4.617499, 4.095922, 16.98025], [0.196374, 0.399529, 2.070527], [0.196374, 0.399529, 10.352635], [0.196374, 0.399529, 18.634743], [2.503555, 2.709875, 2.070527], [2.503555, 2.709875, 10.352635], [2.503555, 2.709875, 18.634743], [1.191501, 1.713078, 4.557087], [1.191501, 1.713078, 12.839195], [1.191501, 1.713078, 21.121303], [4.140334, 1.235813, 4.139811], [4.140334, 1.235813, 12.421919], [4.140334, 1.235813, 20.704027], [1.668666, 4.573187, 4.142297], [1.668666, 4.573187, 12.424405], [1.668666, 4.573187, 20.706513], [4.617499, 4.095922, 3.72502], [4.617499, 4.095922, 12.007128], [4.617499, 4.095922, 20.289236], [5.612626, 5.409471, 6.211581], [5.612626, 5.409471, 14.493689], [3.305445, 3.099125, 6.211581], [3.305445, 3.099125, 14.493689], [3.305445, 3.099125, 22.775797], [0.0, 0.0, 0.0], [0.0, 0.0, 8.282108], [0.0, 0.0, 16.564216], [2.9045, 2.9045, 8.282108], [2.9045, 2.9045, 16.564216], [0.0, 0.0, 4.141054], [0.0, 0.0, 12.423162], [0.0, 0.0, 20.70527], [2.9045, 2.9045, 4.141054], [2.9045, 2.9045, 12.423162], [2.9045, 2.9045, 20.70527], [2.968113, 5.744747, 2.070527], [2.968113, 5.744747, 10.352635], [2.968113, 5.744747, 18.634743], [0.088815, 2.814548, 2.070527], [0.088815, 2.814548, 10.352635], [0.088815, 2.814548, 18.634743], [2.840887, 0.064253, 6.211581], [2.840887, 0.064253, 14.493689], [5.720185, 2.994452, 6.211581], [5.720185, 2.994452, 14.493689], [5.720185, 2.994452, 22.775797], [1.45239, 1.45211, 24.754515], [1.45239, 1.45211, 32.668648], [1.45239, 1.45211, 40.582781], [4.35689, 1.45239, 24.754145], [4.35689, 1.45239, 32.668278], [4.35689, 1.45239, 40.582411], [4.35689, 1.45239, 48.496544], [1.45211, 4.35661, 24.754515], [1.45211, 4.35661, 32.668648], [1.45211, 4.35661, 40.582781], [4.35661, 4.35689, 24.754145], [4.35661, 4.35689, 32.668278], [4.35661, 4.35689, 40.582411], [4.35661, 4.35689, 48.496544], [1.8e-05, 0.000119, 26.732863], [1.8e-05, 0.000119, 34.646996], [1.8e-05, 0.000119, 42.561129], [2.904482, 2.904619, 26.732863], [2.904482, 2.904619, 34.646996], [2.904482, 2.904619, 42.561129], [1.45239, 1.45211, 28.711211], [1.45239, 1.45211, 36.625344], [1.45239, 1.45211, 44.539477], [4.35689, 1.45239, 28.711582], [4.35689, 1.45239, 36.625715], [4.35689, 1.45239, 44.539848], [1.45211, 4.35661, 28.711211], [1.45211, 4.35661, 36.625344], [1.45211, 4.35661, 44.539477], [4.35661, 4.35689, 28.711582], [4.35661, 4.35689, 36.625715], [4.35661, 4.35689, 44.539848], [5.808982, 5.808881, 22.775797], [5.808982, 5.808881, 30.68993], [5.808982, 5.808881, 38.604063], [5.808982, 5.808881, 46.518196], [2.904518, 2.904381, 30.68993], [2.904518, 2.904381, 38.604063], [2.904518, 2.904381, 46.518196], [0.0, 0.0, 24.75433], [0.0, 0.0, 32.668463], [0.0, 0.0, 40.582596], [2.9045, 2.9045, 24.75433], [2.9045, 2.9045, 32.668463], [2.9045, 2.9045, 40.582596], [2.9045, 2.9045, -0.0], [0.0, 0.0, 28.711397], [0.0, 0.0, 36.62553], [0.0, 0.0, 44.539663], [2.9045, 2.9045, 28.711397], [2.9045, 2.9045, 36.62553], [2.9045, 2.9045, 44.539663], [2.904728, 0.000306, 26.732863], [2.904728, 0.000306, 34.646996], [2.904728, 0.000306, 42.561129], [5.808772, 2.904806, 26.732863], [5.808772, 2.904806, 34.646996], [5.808772, 2.904806, 42.561129], [2.904272, 5.808694, 22.775797], [2.904272, 5.808694, 30.68993], [2.904272, 5.808694, 38.604063], [2.904272, 5.808694, 46.518196], [0.000228, 2.904194, 30.68993], [0.000228, 2.904194, 38.604063], [0.000228, 2.904194, 46.518196]]}, "structure_after_relaxing_A": {"symbols": ["O", "O", "O", "O", "O", "O", "O", "O", "O", "O", "O", "O", "O", "O", "O", "O", "O", "O", "O", "O", "O", "O", "O", "O", "O", "O", "O", "O", "O", "O", "O", "O", "O", "Zr", "Zr", "Zr", "Zr", "Zr", "Zr", "Zr", "Zr", "Zr", "Zr", "Zr", "Ba", "Ba", "Ba", "Ca", "Ca", "Ca", "Ba", "Ba", "Ca", "Ca", "Ca", "O", "O", "O", "O", "O", "O", "O", "O", "O", "O", "O", "O", "O", "O", "O", "O", "O", "O", "O", "O", "O", "O", "O", "O", "O", "O", "O", "O", "O", "O", "O", "O", "O", "O", "O", "O", "O", "O", "O", "Nb", "Nb", "Nb", "Nb", "Nb", "Nb", "Nb", "Nb", "Nb", "Nb", "Nb", "Nb", "Nb", "K", "K", "K", "K", "K", "K", "K", "K", "K", "K", "K", "K", "K"], "cell": [[5.809, 0.0, 0.0], [0.0, 5.809, 0.0], [0.0, 0.0, 48.496729]], "positions": [[1.543945, 1.452135, 48.432019], [1.191501, 1.713078, 7.866074], [1.19913, 1.71054, 16.149958], [4.140334, 1.235813, 8.283351], [4.133614, 1.23737, 16.557053], [1.441275, 4.275374, 48.647405], [1.668666, 4.573187, 8.280864], [1.670713, 4.583159, 16.583076], [4.617499, 4.095922, 8.698142], [4.614098, 4.104684, 17.01733], [0.161835, 0.346899, 2.081921], [0.196374, 0.399529, 10.352635], [0.156188, 0.421981, 18.657173], [2.603315, 2.758785, 2.048158], [2.503555, 2.709875, 10.352635], [2.515819, 2.708619, 18.658449], [1.202926, 1.705378, 4.511855], [1.191501, 1.713078, 12.839195], [1.085037, 1.815235, 21.086694], [4.131026, 1.202869, 4.141583], [4.140334, 1.235813, 12.421919], [4.1268, 1.300624, 20.753341], [1.698959, 4.576641, 4.141297], [1.668666, 4.573187, 12.424405], [1.614952, 4.592679, 20.6459], [4.663431, 4.050592, 3.722009], [4.617499, 4.095922, 12.007128], [4.58921, 4.119635, 20.455889], [5.618198, 5.402343, 6.210029], [5.612626, 5.409471, 14.493689], [3.312324, 3.094075, 6.204182], [3.305445, 3.099125, 14.493689], [3.169436, 3.063193, 22.843183], [0.009574, -0.059309, 0.036137], [0.0, 0.0, 8.282108], [-0.003483, 0.010839, 16.573926], [2.9045, 2.9045, 8.282108], [2.902652, 2.910574, 16.573466], [-0.004271, -0.022855, 4.143714], [0.0, 0.0, 12.423162], [-0.010311, 0.05258, 20.72122], [2.92629, 2.904972, 4.139811], [2.9045, 2.9045, 12.423162], [2.823853, 2.907802, 20.723886], [2.927817, 5.764246, 2.049095], [2.968113, 5.744747, 10.352635], [2.971214, 5.758458, 18.666447], [0.092417, 2.773587, 1.985931], [0.088815, 2.814548, 10.352635], [0.072173, 2.850099, 18.743299], [2.838537, 0.065458, 6.21176], [2.840887, 0.064253, 14.493689], [5.728998, 2.986613, 6.186714], [5.720185, 2.994452, 14.493689], [5.535196, 3.042223, 22.632238], [1.477789, 1.496138, 24.602167], [1.45239, 1.45211, 32.668648], [1.49248, 1.485933, 40.579985], [4.457807, 1.464652, 24.650495], [4.35689, 1.45239, 32.668278], [4.384968, 1.417424, 40.58268], [4.362034, 1.556405, 48.667881], [1.444883, 4.29074, 24.745254], [1.45211, 4.35661, 32.668648], [1.485678, 4.31814, 40.584261], [4.366115, 4.405788, 24.874743], [4.35661, 4.35689, 32.668278], [4.394492, 4.387979, 40.596214], [4.338606, 4.300124, 48.787895], [0.084949, 0.041467, 26.730778], [1.8e-05, 0.000119, 34.646996], [0.03981, 0.048155, 42.552671], [2.940014, 2.839384, 26.712121], [2.904482, 2.904619, 34.646996], [2.917746, 2.921986, 42.569172], [1.487636, 1.484211, 28.728103], [1.45239, 1.45211, 36.625344], [1.492288, 1.494411, 44.570966], [4.389932, 1.409317, 28.711014], [4.35689, 1.45239, 36.625715], [4.308827, 1.485093, 44.538546], [1.492875, 4.309323, 28.690914], [1.45211, 4.35661, 36.625344], [1.412216, 4.378893, 44.545193], [4.393717, 4.39132, 28.677499], [4.35661, 4.35689, 36.625715], [4.379427, 4.382836, 44.499839], [5.75119, 5.497675, 22.820958], [5.837682, 5.797445, 30.685408], [5.808982, 5.808881, 38.604063], [5.746997, 5.832009, 46.468426], [2.938313, 2.90882, 30.683963], [2.904518, 2.904381, 38.604063], [2.954489, 2.986634, 46.549149], [-0.20442, -0.016161, 24.738999], [0.0, 0.0, 32.668463], [-0.204451, -0.001623, 40.594092], [2.703139, 2.914939, 24.732282], [2.9045, 2.9045, 32.668463], [2.70245, 2.900164, 40.583346], [2.89225, 2.8334, 0.016622], [-0.202817, -0.001577, 28.6964], [0.0, 0.0, 36.62553], [-0.012592, -0.216007, 44.543938], [2.700975, 2.892754, 28.701605], [2.9045, 2.9045, 36.62553], [2.902963, 2.70733, 44.531669], [2.79002, 0.000253, 26.731278], [2.904728, 0.000306, 34.646996], [2.837828, -0.057493, 42.559084], [5.700771, 2.890965, 26.737773], [5.808772, 2.904806, 34.646996], [5.750665, 2.840678, 42.559652], [2.802109, 5.835317, 22.768755], [2.852076, 5.803347, 30.712868], [2.904272, 5.808694, 38.604063], [2.898487, 5.729913, 46.503008], [-0.053653, 2.90446, 30.712328], [0.000228, 2.904194, 38.604063], [-0.002502, 2.820015, 46.522207]]}}, "run_times": ["r²SCAN relaxation of a strained layer in the DFT code, 4 runs (20 atoms): 30 to 86 s each on 16 vCPUs (AMD EPYC, Intel Xeon).", "r²SCAN bands and permittivity of a strained layer in the DFT code, 2 runs (20 atoms): 61 to 129 s each on 16 vCPUs (AMD EPYC, Intel Xeon).", "r²SCAN, HSE06, dielectric-dependent hybrid and spin–orbit levels of a strained layer in the DFT code, 2 runs (20 atoms): 125 to 153 s each on 16 vCPUs (AMD EPYC, Intel Xeon).", "r²SCAN relaxation of the superlattice (120 atoms): 226 s on 16 vCPUs (Intel Xeon)."]}